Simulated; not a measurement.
{"formula": "Nb2Te3", "space_group": "C2/m", "property": "electric field gradients and quadrupole couplings", "method": {"name": "r²SCAN+rVV10", "program": "dft", "known_error": "In our tests on 74 crystals, 83 quadrupole couplings of various elements lay typically 10% from the measured ones, and within 25% four times in five, though small ones can be far off."}, "notes": ["The gradients are for atoms at rest. Vzz is the tensor's principal value of largest size. A coupling is the size of eQVzz/h, for the isotope's tabulated quadrupole moment Q (Stone, IAEA, INDC(NDS)-0833, 2021). A site's number counts its element's sites in the structure's order.", "Spin–orbit coupling is left out, which can move the gradients at and beside Te. In our tests it moved some heavy elements' by next to nothing, and Bi's in Bi₂Se₃ by over half."], "caution": "Some of these results are doubtful; see the notes after them.", "values": {"sites": {"Nb1": {"Vzz_1e21_V_per_m2": 2.01, "asymmetry": 0.27, "Vzz_axis": "at 39° to its shortest bond (to Te)", "isotope": "93Nb", "quadrupole_coupling_size_MHz": 15.5, "highest_NQR_line_MHz": 2.57}, "Nb2": {"Vzz_1e21_V_per_m2": -2.76, "asymmetry": 0.53, "Vzz_axis": "at 13° to its shortest bond (to Te)", "isotope": "93Nb", "quadrupole_coupling_size_MHz": 21.4, "highest_NQR_line_MHz": 3.48}, "Te1": {"Vzz_1e21_V_per_m2": -2.19, "asymmetry": 0.29}, "Te2": {"Vzz_1e21_V_per_m2": 3.5, "asymmetry": 0.78}, "Te3": {"Vzz_1e21_V_per_m2": -7.0, "asymmetry": 0.57}}}, "structure": {"cell": {"a": 15.147, "b": 3.696, "c": 10.548, "beta": 122.98}, "sites": [["Nb", "4i", 0.1683, 0, 0.3835], ["Nb", "4i", 0.2565, 0, 0.1268], ["Te", "4i", 0.0899, 0, 0.8246], ["Te", "4i", 0.3728, 0, 0.458], ["Te", "4i", 0.376, 0, 0.8478]], "relaxed_in": "r²SCAN+rVV10", "starting_structure": "a calculated one from the Materials Project"}, "ground_state": {"method": "r²SCAN+rVV10", "program": "dft", "energy_above_hull_meV_per_atom": 19, "magnetic_order": "none"}, "notes_on_the_results": {"notes": ["By Löwdin's projections, Nb1's d orbitals hold 4.39 electrons, and dxy + dx²−y² − (dxz + dyz)/2 − dz² is −0.06, with z along the axis of Vzz; Nb2's d orbitals hold 4.41 electrons, and dxy + dx²−y² − (dxz + dyz)/2 − dz² is −0.20, with z along the axis of Vzz. These counts move charge from anions to cations, so they compare only between sites with like neighbours, and to about 0.03 electron. A positive imbalance makes Vzz more positive, but uneven p orbitals, which aren't counted, often outweigh it.", "At Te1, Te2 and Te3, a coarser mesh of k-points may change the gradient by up to a quarter, or by 0.04 × 10²¹ V/m² where it is small."]}, "run_times": {"this_property": ["r²SCAN+rVV10 single point with electric field gradients, 2 runs (10 atoms): 18 s (756 k-points) and 26 s (1,728 k-points) on 16 vCPUs (AMD EPYC).", "r²SCAN+rVV10 single point (10 atoms, 400 k-points): 17 s on 16 vCPUs (AMD EPYC).", "Together these used 16 vCPU-minutes."]}}